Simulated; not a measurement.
{"formula": "Sr2CuGaO3S", "space_group": "P4/nmm", "property": "large polarons", "method": {"name": "r²SCAN, by Fröhlich's model and Feynman's solution of it, from the band masses, the Born charges and the vibrations at Γ", "program": "dft", "known_error": "In our tests on six simple semiconductors and halides, the electrons' coupling lay within 20% of the value that follows from measurements in five (listed by Devreese, arXiv:cond-mat/0004497) and was half of it in CuCl (whose measured phonon we took from memory), and holes, edges of d or f bands and compounds of Pb, Bi or Po weren't tested."}, "notes": ["Masses are in electron masses, at the polar phonons' energy from each band edge, and α is the Fröhlich coupling. The model leaves out short-range forces, which can trap a carrier whatever its α.", "The remaining notes are on the crystal's structure and ground state.", "r²SCAN puts Cu's and Ag's filled d levels too high, so such a compound's gap is typically 0.8 to 1.5 eV too narrow, and can close."], "caution": "Some of these results are doubtful; see the notes after them.", "structure": {"origin_choice": 2, "cell": {"a": 3.858, "c": 15.749}, "sites": [["Sr", "2c", 0.25, 0.25, 0.1843], ["Sr", "2c", 0.25, 0.25, 0.4133], ["Cu", "2a", 0.75, 0.25, 0], ["Ga", "2c", 0.25, 0.25, 0.6884], ["O", "2c", 0.25, 0.25, 0.5693], ["O", "4f", 0.75, 0.25, 0.2884], ["S", "2c", 0.25, 0.25, 0.9099]], "relaxed_in": "r²SCAN", "starting_structure": "a calculated one from the Materials Project"}, "values": {"electron_frohlich_coupling": 1.32, "electron_polaron_binding_meV": 66, "electron_polaron_mass_m_e": 0.39, "hole_frohlich_coupling": null, "hole_polaron_binding_meV": null, "hole_polaron_mass_m_e": null, "mean_longitudinal_polar_phonon_meV": 49}, "ground_state": {"method": "r²SCAN", "program": "dft", "energy_above_hull_meV_per_atom": 15, "magnetic_order": "none"}, "notes_on_the_results": {"notes": ["ε∞ is 4.88 and ε₀ is 15.1, and 1/ε∞ − 1/ε₀, as a mean over directions, is 0.139. The longitudinal polar modes that screen most lie between 27 and 81 meV. One mean stands for them only roughly.", "Electrons, at Γ: the conductivity mass is 0.31, and α uses ⟨√m⟩² = 0.31. Summed over the polar modes, α is 1.32, and with a mean phonon of 49 meV the length √(ħ/2mω) is 15.8 Å. The polaron is bound by 65.7 meV, and its mass is 0.39.", "Holes, at Z: their bands are flat in some direction, so they have no mass, and the model doesn't apply.", "With so narrow a calculated gap, ε∞ and a light band's mass can be far off, and the polarons' values with them."]}, "run_times": {"this_property": ["r²SCAN DFPT Γ-point phonons, permittivity and Born charges with their ground state (16 atoms, 98 k-points, 98-point k-mesh for the density and further k-points of its own for the field's response): 64 s on 16 vCPUs (AMD EPYC).", "r²SCAN single point with band energies, 2 runs (16 atoms, 36 k-points, bands at 49 k-points): 20 s each on 4 vCPUs (AMD EPYC).", "Together these used 20 vCPU-minutes."]}}